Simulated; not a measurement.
{"material": "amorphous Al₅₈Si₄₂ oxynitride with 18% N", "nominal_atomic_percent": {"Al": 22.58, "N": 10.99, "O": 50.08, "Si": 16.35}, "how_its_cells_were_made": "The learned potential PET-MAD-S 1.6 cooled 6 melts of about 101 atoms (starting temperature 3500 to 4200 K) at 78 to 92 K/ps, with its pressure corrected to DFT's, to 45% of their starting temperature, and then to 300 K in a few ps. VASP, in r²SCAN+rVV10 without spin, then relaxed each glass's atoms and volume at 0 K. Springs kept the hot anions from pairing. So fast a quench leaves more disorder than a real glass has, and the composition may really crystallise or unmix.", "cell": "Number 6 of 6. One cell's values scatter about the glass's.", "atoms_in_the_cell": {"Al": 23, "N": 11, "O": 50, "Si": 16}, "structure": {"method": "A learned potential's quench, last relaxed in r²SCAN+rVV10 by our DFT code.", "cubic_cell_side_angstrom": 10.664, "positions_angstrom": {"Al": [[1.54, 9.22, 4.14], [9.8, 5.59, 6.76], [2.95, 10.31, 10.1], [0.08, 1.2, 7.12], [7.4, 4.24, 5.34], [7.44, 3.16, 10.56], [4.04, 0.07, 5.37], [1.16, 3.67, 6.08], [9.21, 10.32, 3.42], [6.4, 5.53, 0.86], [0.01, 0.32, 9.54], [9.26, 8.5, 5.37], [7.78, 2.91, 2.53], [4.82, 3.3, 9.54], [10.08, 2.99, 3.62], [1.77, 9.51, 7.14], [7.01, 4.63, 8.22], [5.35, 6.29, 6.04], [2.69, 2.12, 0.2], [5.96, 1.94, 7.01], [6.42, 8.59, 1.08], [5.99, 7.32, 8.99], [4.68, 9.47, 8.12]], "N": [[6.75, 10.36, 0.87], [8.78, 1.55, 3.63], [8.74, 4.22, 4.07], [3.37, 2.29, 9.1], [5.77, 4.88, 4.94], [3.85, 0.66, 0.94], [3.01, 10.41, 8.12], [8.36, 3.72, 9.12], [6.53, 7.16, 0.06], [2.05, 4.82, 2.18], [1.04, 3.11, 4.38]], "O": [[1.86, 7.53, 4.38], [3.57, 6.45, 0.46], [7.14, 0.08, 5.31], [10.09, 6.22, 8.37], [8.2, 8.86, 3.94], [8.22, 1.91, 0.98], [6.02, 4.55, 10.04], [2.32, 8.71, 10.38], [5.91, 2.04, 10.39], [9.33, 10.17, 1.75], [4.2, 7.77, 8.87], [6.14, 2.91, 3.13], [10.46, 9.55, 4.51], [4.95, 5.12, 2.15], [6.68, 0.55, 7.72], [10.38, 3.64, 1.96], [7.17, 2.54, 5.81], [10.34, 6.12, 2.85], [1.69, 2.04, 6.9], [6.31, 7.58, 5.27], [6.37, 8.78, 8.1], [1.17, 5.45, 6.09], [1.42, 7.87, 6.9], [2.36, 10.07, 5.52], [5.11, 9.7, 6.34], [0.37, 10.31, 7.87], [0.19, 5.97, 0.4], [4.23, 1.54, 6.49], [6.0, 6.07, 7.76], [9.47, 1.25, 6.07], [0.53, 4.09, 9.43], [3.66, 3.58, 3.86], [3.63, 6.52, 6.12], [10.29, 3.78, 7.04], [5.87, 8.32, 2.69], [4.83, 10.16, 9.77], [10.31, 1.85, 8.7], [8.07, 5.03, 6.75], [9.07, 10.61, 9.98], [5.72, 3.37, 7.94], [1.96, 6.32, 9.15], [1.49, 0.74, 10.41], [7.7, 6.53, 3.2], [8.39, 9.09, 6.7], [2.28, 2.09, 2.17], [2.02, 10.11, 2.73], [9.47, 6.69, 5.25], [4.12, 0.63, 3.74], [3.62, 3.74, 0.37], [7.54, 4.27, 1.33]], "Si": [[0.49, 5.73, 9.48], [3.47, 5.08, 1.3], [8.36, 0.26, 0.71], [5.18, 4.11, 3.61], [0.38, 5.12, 1.77], [8.13, 1.34, 5.21], [2.97, 7.34, 9.88], [5.44, 0.53, 0.22], [6.89, 7.84, 3.82], [3.08, 1.44, 7.73], [9.06, 5.86, 3.78], [6.91, 9.83, 6.82], [9.91, 3.42, 8.66], [2.09, 6.83, 5.83], [2.2, 3.41, 3.21], [3.12, 0.59, 2.49]]}}, "density": {"method": "The volume that VASP's r²SCAN+rVV10 gave after the learned potential's quench.", "known_error": "It was 4% from the measured density (root mean square) in 45 oxide glasses and dense films.", "g_per_cm3": 2.77}, "thermal_conductivity": {"method": "Calculated by the harmonic theory of Allen and Feldman, in r²SCAN+rVV10 without spin, by our plane-wave PAW DFT code. That relaxed the cell's atoms again at its volume, to 0.003 eV/Å, and found its force constants by perturbation theory, at 500 eV and Γ. They were interpolated to 4×4×4 wavevectors, with the long-ranged forces of the Born charges. A mode's diffusivity sums its couplings to the others by the heat flux, and we gave that sum's delta function a Gaussian's standard deviation of 1.6 meV, which is four spacings of the lower half of the modes. The modes have Bose–Einstein statistics, and the structure is frozen at every temperature. Anharmonicity, the long free paths of sound waves, any electrons' heat and a film's interfaces are left out.", "known_error": "It usually reads low, and it failed its check on films. For about 55 bulk oxide glasses at room temperature, it gave a median 0.8 of the measured value, and 0.65 to 1.1 for eight in ten. About a quarter of those were measured as diffusivities, which we multiplied by our own heat capacities. For 19 oxide and nitride films the median was 0.8 too, but that range was 0.5 to 1.6, and it predicted the changes between one laboratory's films no better than assuming none. In–Zn and In–Ga–Zn oxides read 0.45 to 0.75, and no oxide of Hf or Zr could be checked. Other temperatures are nearly unchecked, and the cold values can be much lower still, as Si₃N₄'s was at 100 K.", "at_300_k_w_per_m_k": 1.14, "along_x_y_and_z_at_300_k_w_per_m_k": [1.17, 1.14, 1.11], "by_temperature_w_per_m_k": {"100 K": 0.463, "150 K": 0.711, "200 K": 0.898, "250 K": 1.04, "300 K": 1.14, "400 K": 1.28, "500 K": 1.36, "600 K": 1.41}}, "dielectric_response": {"method": "Perturbation theory in r²SCAN+rVV10 by our DFT code, on a shifted 2×2×2 mesh, with the ions' part from the harmonic modes at Γ. One soft mode can dominate that part in a cell.", "known_error": "These weren't themselves checked against measurements. In 356 oxide cells both constants were a median 2% above those of a method in VASP, whose static constant erred by about 25% against measured oxides. That one was 1.6 to 1.8 times too high for five of nine films with much La or Zr, and only 0.4 to 0.6 of the four highest measured constants, those of Nb₂O₅, SrTa₂O₆, LaLuO₃ and a bismuth borate.", "electronic_dielectric_constant": 2.76, "static_dielectric_constant": 6.44, "mean_born_charges_e": {"Al": 2.7, "N": -2.09, "O": -1.79, "Si": 3.16}}, "run_times": ["r²SCAN+rVV10 relaxation, perturbation theory with a field and Allen–Feldman sums in our DFT code (100 atoms): 411 s on 16 vCPUs (AMD EPYC)."]}